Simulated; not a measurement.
{"step": "CHC* → CH* + C*", "face": "TaSi₂(10-12)", "about": "Part of a network of reactions for the thermal atomic layer deposition of TaSi2 on itself. The slab was cut from the crystal at rev-vdW-DF2's lattice (a = 4.800, c = 6.586 Å), and is 7.6 Å thick, with its lowest 52% of atoms held and Si outermost. In rev-vdW-DF2 it had the lowest surface energy of 24 endings of 6 low-index faces that aren't polar, each in its smallest cell, at chemical potentials midway between those of the film's equilibria with its two neighbouring solids. In rev-vdW-DF2's tests of this slab with Cl, CO and an adatom, a finer k-mesh than the energies' moved an energy of adsorption by up to 0.009 eV (0.6%), a wider cell (where the site was the same) by 0.01 eV (0.7%), and more held layers by 0.06 eV (3.8%), where the percentages are of those energies' mean size.", "method": "Plane-wave PAW DFT in our DFT code. rev-vdW-DF2 made the structures and vibrations, from starts that learned potentials proposed, and r²SCAN+rVV10, optB88-vdW and RPBE are single points on those structures. optB88-vdW is close kin to rev-vdW-DF2, so their agreement shows little, and RPBE has no dispersion, so it binds large fragments too weakly. A star marks what is adsorbed. Each fragment is alone in its cell on a clean face, where a film that grows is crowded and rough. Energies are electronic, with no zero-point energy unless they say so. The slab is Ta27Si60, with its lowest 45 atoms held, in a cell of 1.53 nm² by 22.5 Å, with a dipole correction. Its k-mesh is 2×2 shifted for structures and 3×3 shifted for energies, which are extrapolated from a Gaussian smearing of 0.2 eV. Each energy had a search for lower electronic states. rev-vdW-DF2's also tested for a magnet, and the other methods have spin only where it found one. Wavenumbers are with the slab held still, so by the reduced mass the stretch of a bond to one of its atoms is too low, by up to about half where that atom is much the lighter. Reactants and products are each at their lowest found, and apart, from runs that aren't among those timed here. Atoms count as bonded within 1.22 times the sum of their covalent radii plus 0.1 Å, and hollows of different stacking aren't told apart.", "search": "The learned potential PET-MAD began 18 scans and 40 guesses with the bonds half made, and refined the lowest, which it also tried at 24 other places. Another learned potential climbed from 32 copies of the lowest tops. DFT tried 1 of the lowest paths, and a lower one may exist. Moves between sites and conformers are taken to be faster than the step. One calculator jumped between all these structures, which is the likely cause of any warning on its trajectory's energy.", "known_errors": ["Against 15 barriers of small molecules on Ru, Rh, Ir and NiAl, derived from measurements (three are those of functionals that match molecular beams, one of them RPBE), the mean absolute error was 0.41 eV (46% of the mean size) in rev-vdW-DF2, 0.50 (55%) in r²SCAN+rVV10, 0.35 (39%) in optB88-vdW and 0.16 (18%) in RPBE. On average rev-vdW-DF2 put the 7 from the gas 0.56 eV (77%) too low, the 5 splittings on the surface 0.29 eV (31%) too low and the 3 recombinations 0.28 eV (22%) too high. In rev-vdW-DF2, 29 differences between them of over 0.2 eV (0.87 on average) were 58% off, and 86% had the right sign. So rev-vdW-DF2 missed our pass mark (0.2 eV and 25%, with differences under 50% off and 85% right in sign). RPBE met it. Trends between faces are barely tested. No measured case had a halogen, a precursor or a large ligand, or was on Mo or a silicide.", "A random 162 steps were searched again on PET-MAD alone, about three times as hard and from another seed. In rev-vdW-DF2 its top was over 0.1 eV lower (about 14% of a typical barrier) in 24, and that much higher in 11. Only 10 of the lower ones were converged saddles that lead to the products, and those were at most 0.5 eV lower.", "As a test of the program alone, VASP made r²SCAN+rVV10 single points on the same structures for 1099 steps of smaller fragments without spin. Its barriers differed from our DFT code's by a mean 0.004 eV (0.6% of their mean size), and by at most 0.03."], "outcome": "The top is a saddle that was converged on DFT's forces, with a negative curvature along its mode. DFT relaxations from its two sides gave the structures before and after it. Those could stop at 0.05 eV/Å, so either may be a shelf and no true minimum.", "top_above_the_reactants_eV": {"rev-vdW-DF2": 1.12, "r²SCAN+rVV10": 1.21, "optB88-vdW": 1.13, "RPBE": 1.18, "range": "0.09 eV, 8% of their mean size (0.09 eV without RPBE)"}, "reaction_energy_eV": {"rev-vdW-DF2": 0.45, "r²SCAN+rVV10": 0.47, "optB88-vdW": 0.39, "RPBE": 0.55, "range": "0.16 eV, 34% of their mean size (0.08 eV without RPBE)", "signs": "agree"}, "rates": {"about": "By transition-state theory, at kT/h over the highest in free energy of the top and the two sides, with no tunnelling, diffusion or count of equivalent paths. Where two fragments meet, a constant is per site, and is to be multiplied by both coverages. The adsorbate's atoms vibrate harmonically on a rigid slab, with imaginary modes and those under 50 cm⁻¹ raised to that, which understates the entropy of what is loosely bound.", "°C": [200, 300, 400], "forward": {"rev-vdW-DF2_zero_point_change_to_the_top_eV": -0.09, "rev-vdW-DF2_prefactor_over_the_top_at_300_°C_per_s": "9.9e+12", "log10_rate_constant_per_s": {"rev-vdW-DF2": [2.0, 4.0, 5.4], "r²SCAN+rVV10": [0.9, 3.1, 4.6], "optB88-vdW": [1.8, 3.8, 5.2], "RPBE": [1.2, 3.4, 4.9], "range": [1.1, 0.9, 0.8], "range_without_RPBE": [1.1, 0.9, 0.8]}}, "backward": {"rev-vdW-DF2_zero_point_change_to_the_top_eV": -0.03, "rev-vdW-DF2_prefactor_over_the_top_at_300_°C_per_s": "7.5e+12", "log10_rate_constant_per_s": {"rev-vdW-DF2": [6.1, 7.3, 8.2], "r²SCAN+rVV10": [5.2, 6.6, 7.5], "optB88-vdW": [5.2, 6.6, 7.6], "RPBE": [6.4, 7.6, 8.4], "range": [1.2, 1.0, 0.9], "range_without_RPBE": [0.9, 0.7, 0.7]}}}, "in_rev-vdW-DF2": {"apart": {"CHC*": "C to 2 Si and 1 Ta; C to 1 Si and 1 Ta", "CH*": "C to 2 Si and 1 Ta", "C*": "C to 1 Si and 2 Ta"}, "along_the_path": {"before": {"eV_against_the_top_on_the_structures_mesh": -0.7, "parting_C1–C2_Å": 1.44, "bonded": "C to 1 Si and 2 Ta; C to 1 Si and 1 Ta"}, "top": {"eV_against_the_top_on_the_structures_mesh": 0.0, "parting_C1–C2_Å": 1.98, "bonded": "C to 1 Si and 2 Ta; C to 2 Si and 1 Ta"}, "after": {"eV_against_the_top_on_the_structures_mesh": -0.61, "parting_C1–C2_Å": 3.0, "bonded": "C to 1 Si and 2 Ta; C to 2 Si and 1 Ta"}}, "at_the_top": {"bonds_to_the_slab_Å": {"C1–Si(s)": [1.87], "C1–Ta(s)": [2.12, 2.13], "C2–Si(s)": [1.91, 2.01], "C2–Ta(s)": [2.27]}, "own_bonds_Å": {"C2–H3": 1.1}, "bader_charge_e": -2.76, "bader_charges_e": {"C1": -1.46, "C2": -1.42, "H3": 0.11}, "work_function_eV": {"clean": 4.94, "with_it": 4.78}, "d_band_centre_of_the_bonded_atoms_when_clean_eV": 0.59, "largest_move_of_a_slab_atom_Å": 0.33, "wavenumbers_cm-1": "360i 431 477 504 557 580 738 830 3039", "structure_Å": "C1 0.00 0.00 -0.03; C2 -0.94 1.71 0.31; H3 -0.72 1.62 1.38; Ta(s) -1.25 0.60 -1.65; Ta(s) 1.75 -0.47 -1.14; Si(s) -0.69 -1.73 -0.20; Si(s) -0.26 3.23 -0.63; Si(s) -2.93 1.84 0.07"}}, "notes_on_the_results": {"doubts": ["C* moves an atom of the slab by 0.83 Å, so it doesn't simply lie on the face as that was cut."]}, "run_times": ["a search for a fragment's poses with the learned potential PET-MAD (90 atoms): 147 s on 16 vCPUs (AMD EPYC).", "a search for a step's saddles with the learned potential PET-MAD (90 atoms): 724 s on 16 vCPUs (Intel Xeon).", "rev-vdW-DF2 search for a saddle and its ends in our DFT code, with the learned potential PET-MAD choosing the steps (90 atoms): 804 s on 16 vCPUs (Intel Xeon).", "rev-vdW-DF2 relaxation of a slab in our DFT code (87 atoms): 36 s on 16 vCPUs (AMD EPYC).", "rev-vdW-DF2 single point on a slab in our DFT code, with a search for lower electronic states, 3 runs (87 to 90 atoms): 24 to 431 s each on 16 vCPUs (AMD EPYC).", "r²SCAN+rVV10 single point on a slab in our DFT code, with a search for lower electronic states, 2 runs (87 to 90 atoms): 109 to 232 s each on 16 vCPUs (AMD EPYC).", "optB88-vdW single point on a slab in our DFT code, with a search for lower electronic states, 2 runs (87 to 90 atoms): 45 to 84 s each on 16 vCPUs (AMD EPYC).", "RPBE single point on a slab in our DFT code, with a search for lower electronic states, 2 runs (87 to 90 atoms): 39 to 126 s each on 16 vCPUs (AMD EPYC, Intel Xeon).", "searches for saddles and their ends with a learned potential, and not DFT (90 atoms): 5 s on one shared H100.", "rev-vdW-DF2 force constants of an adsorbate by finite differences in our DFT code (90 atoms): 332 s on 16 vCPUs (AMD EPYC)."]}